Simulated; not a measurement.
{"material": "amorphous TeO₂", "defect": "Ni in place of Te", "method": "These results are calculated by density functional theory, in the hybrid HSE06 unless a key names another functional. The film is modelled by 6 periodic cells, with no surface, which were chosen from 8 for a low energy and a wide gap. First the learned potential PET-MAD-S 1.6 quenched them from the melt at about 50 K/ps, with springs to keep hot anions from pairing. r²SCAN then aged each by keeping whichever of over 100 local disturbances lowered it, and r²SCAN+rVV10 relaxed it to zero stress. Plain r²SCAN then relaxed its atoms once more. Each site is a random Te atom of a cell. The film only relaxes about the defect, and isn't melted or annealed with it, so an impurity that was there during growth may be bonded otherwise. Our plane-wave PAW DFT code relaxed each charge at fixed volume and spin, first in r²SCAN (500 eV) from distorted starts and from the neighbouring charges' structures, and then in HSE06 (450 eV) from the best of those, at Γ. Spin–orbit coupling and zero-point motion are left out. Charged cells have Kumagai and Oba's correction, and vertical levels that of Gake et al., both in our own code, with the film's dielectric constants from perturbation theory in r²SCAN, at Γ in one to three of its cells.", "known_error": "In our tests, mostly on vacancies, H and main-group guests in oxides and nitrides, a site's thermodynamic level in HSE06 moved by 0.05 eV in VASP at the same structures (root mean square), by 0.2 in a cell four times as large, and by 0.2 with 60% more starts, which moved a mean of six sites by 0.1. Most hardly moved, and a few by 1 eV or more. Those starts moved HSE06's vertical levels by 0.4 eV, and formation energies in both HSE06 and r²SCAN by 0.2, apart from two sites in Si₃N₄. Where we compared them, HSE06's gaps of such cells lay from about 1.5 eV under measured ones (SiO₂ and AlN) to about 1 over (Nb₂O₅), so whether a level near an edge is in a real film's gap isn't settled.", "check_against_measurements": "In HSE06, eleven vertical levels in amorphous oxides were 0.9 eV from measured absorption, photoemission and detrapping energies (root mean square), which misses our bar of 0.6, though an absorption also has the attraction that these leave out. The error in a change was 1.2 eV, against 2.1 for predicting none. HSE06's thermodynamic levels in two silicate glasses failed against redox potentials in melts: under 80% of pairs were in order, and changes were worse than predicting none. A melt compensates each charge and these cells don't, and the errors follow the defect's charge, by about 1 eV for each unit.", "warnings": [], "definitions": "A level is the Fermi level at which two relaxed charges are equal in energy, whatever barrier lies between them. A vertical level keeps the atoms of its first charge, and has no attraction between electron and hole. Each method's edges are its own highest filled and lowest empty levels of the same cell with nothing added. They can be tail states, and they and the film's own traps can lie on the miscoordinated atoms that a fast quench leaves. U is the level at which a charge gains an electron less that at which it loses one. It is given only at sites where every carrier is on or beside the defect, and the spin on the Ni changes in both steps with no bond between anions made or broken, so its mean needn't be the difference of the mean levels. A carrier counts as spread if under about half of it lies in a sphere of 15 atoms' volume. So small a cell can't hold a shallow, hydrogen-like state. A state with no unpaired electron is spin-restricted. Each method has its own state of each charge, which is the lowest that it found, except that one with a spread carrier has to be 0.7 eV lower to count, and one with a carrier trapped elsewhere 0.5 eV. Charges that weren't tried can be lower, as the film itself can trap further carriers. A bond is any contact within 0.45 Å of the covalent radii's sum that no third atom bridges at over 80°. Formation energies have the Fermi level at the method's own valence edge, and exchange atoms with fcc Ni and trigonal Te. They leave out what the glass itself gained, where undoing the defect shows a gain. If the Ni held all the change, its formal valence would be the charge plus 4. An atom's spin or share is that in its Voronoi cell.", "charges_tried": ["+1", "0", "−1", "−2", "−3"], "site": "4 of 6", "place_angstrom": [6.55, 11.16, 3.78], "bonds_of_the_Te_that_was_there_in_r2scan": "O at 1.85, O at 1.91, O at 2.12, O at 2.23 Å", "the_host_cells_atoms_by_number_of_bonds_in_r2scan": {"O": {"1": 3, "2": 59, "3": 6}, "Te": {"3": 8, "4": 15, "5": 11}}, "structure_before_relaxing_made_from_the_r2scan_host": {"lattice_angstrom": [[12.537, -0.058, 0.458], [-0.056, 11.544, 0.26], [0.458, 0.265, 11.559]], "positions_angstrom": {"O1": [10.78, 6.25, 7.0], "O2": [3.38, 7.62, 10.24], "O3": [12.35, 3.47, 6.59], "O4": [8.45, 5.75, 5.36], "O5": [10.99, 3.39, 11.59], "O6": [0.16, 9.71, 6.45], "O7": [2.92, 10.2, 11.82], "O8": [7.01, 1.0, 10.24], "O9": [11.35, 1.76, 4.79], "O10": [3.28, 4.28, 3.96], "O11": [6.28, 2.68, 6.14], "O12": [9.64, 2.76, 2.69], "O13": [7.9, 2.53, 0.79], "O14": [8.27, 0.73, 6.98], "O15": [9.73, 3.59, 6.33], "O16": [2.31, -0.44, 7.22], "O17": [4.28, 2.74, 9.45], "O18": [11.48, 2.67, 8.94], "O19": [4.43, 6.4, 12.42], "O20": [1.34, 10.95, 2.54], "O21": [1.52, 6.46, 3.62], "O22": [1.85, 5.16, 6.07], "O23": [5.46, 1.57, 0.75], "O24": [4.84, 11.61, 3.21], "O25": [7.72, 4.66, 2.72], "O26": [6.37, 2.29, 3.36], "O27": [4.58, 11.33, 9.63], "O28": [5.67, 8.5, 7.51], "O29": [2.14, 4.3, 10.76], "O30": [10.29, 7.3, 3.62], "O31": [10.35, 7.36, 0.86], "O32": [10.05, 8.6, 7.93], "O33": [11.82, 0.86, 2.49], "O34": [3.6, 8.21, 2.86], "O35": [6.98, 10.05, 10.44], "O36": [2.9, 8.18, 7.57], "O37": [4.67, 8.63, 0.32], "O38": [9.63, 0.25, 1.19], "O39": [6.56, 9.25, 3.88], "O40": [3.01, 2.3, 0.75], "O41": [5.58, 5.67, 7.06], "O42": [5.93, 11.35, 5.8], "O43": [8.91, 8.07, 10.22], "O44": [6.93, 10.94, 1.59], "O45": [7.34, 8.33, 0.96], "O46": [5.19, 3.94, 1.49], "O47": [10.16, 10.73, 6.66], "O48": [1.02, 9.2, 9.26], "O49": [8.82, 2.9, 9.76], "O50": [11.47, 10.47, 4.43], "O51": [7.74, 7.01, 8.02], "O52": [1.34, 2.24, 2.89], "O53": [12.22, 9.39, 1.2], "O54": [3.96, 9.32, 5.34], "O55": [3.1, 5.12, 8.42], "O56": [9.08, 9.53, 2.62], "O57": [1.91, 1.06, 9.57], "O58": [4.04, 6.66, 5.15], "O59": [2.25, 2.69, 7.28], "O60": [9.95, 11.22, 9.35], "O61": [6.67, 5.86, 0.29], "O62": [8.89, 8.91, 5.25], "O63": [5.78, 4.79, 4.5], "O64": [1.53, 4.6, 1.81], "O65": [11.48, 7.15, 9.66], "O66": [12.71, 0.88, 6.87], "O67": [0.73, 7.44, 10.99], "O68": [10.93, 4.95, 2.21], "Te69": [3.86, 4.52, 10.01], "Te70": [11.04, 2.03, 6.73], "Te71": [0.45, 0.61, 3.63], "Te72": [7.11, 2.78, 10.92], "Te73": [8.9, 10.4, 8.1], "Te74": [4.1, 9.6, 7.18], "Te75": [10.44, 2.04, 10.33], "Te76": [5.58, 5.74, 1.83], "Te77": [5.58, 11.17, 11.2], "Te78": [6.41, 1.03, 6.96], "Te79": [9.97, 0.86, 2.95], "Te80": [11.49, 6.75, 2.25], "Te81": [1.1, 4.16, 7.5], "Te82": [0.91, 10.87, 0.69], "Te83": [8.3, 8.12, 3.68], "Te84": [2.99, 7.88, 0.73], "Te85": [4.61, 2.18, 2.3], "Te86": [9.21, 4.03, 1.27], "Te87": [3.28, 1.3, 8.41], "Te88": [4.22, 4.83, 5.76], "Te89": [11.85, 8.58, 10.97], "Te90": [7.32, 3.64, 4.33], "Te91": [8.41, 10.08, 0.89], "Te92": [2.71, 7.94, 4.46], "Te93": [1.26, 2.94, 0.89], "Te94": [0.41, 11.0, 7.84], "Te95": [10.24, 5.22, 5.53], "Te96": [9.75, 6.88, 8.78], "Te97": [1.85, 7.46, 9.15], "Te98": [1.41, 4.57, 3.79], "Te99": [6.65, 7.13, 6.54], "Te100": [11.05, 9.24, 5.81], "Te101": [7.05, 8.03, 10.84], "Ni102": [6.55, 11.16, 3.78]}}, "gap_in_hse06_ev": 3.91, "gap_in_r2scan_ev": 3.1, "levels": [{"charges": "+1/0", "above_valence_edge_in_hse06_ev": 0.79, "below_conduction_edge_in_hse06_ev": 3.12, "above_valence_edge_in_r2scan_ev": 0.72, "notes_on_hse06": ["Here a carrier lies mainly on the film's atoms beyond the defect's first neighbours at charge +1 and 0, in a trap that the film has anyway or that the defect made."]}, {"charges": "0/−1", "above_valence_edge_in_hse06_ev": 2.26, "below_conduction_edge_in_hse06_ev": 1.65, "above_valence_edge_in_r2scan_ev": 1.25, "notes_on_hse06": ["Here a carrier lies mainly on the film's atoms beyond the defect's first neighbours at charge 0, in a trap that the film has anyway or that the defect made."]}, {"charges": "−1/−2", "above_valence_edge_in_hse06_ev": 0.65, "below_conduction_edge_in_hse06_ev": 3.26, "above_valence_edge_in_r2scan_ev": 0.74}, {"charges": "−2/−3", "above_valence_edge_in_hse06_ev": 3.83, "below_conduction_edge_in_hse06_ev": 0.08, "above_valence_edge_in_r2scan_ev": 2.5}, {"charges": "0/−2", "above_valence_edge_in_hse06_ev": 1.45, "below_conduction_edge_in_hse06_ev": 2.45, "above_valence_edge_in_r2scan_ev": 1.0, "notes_on_hse06": ["Here a carrier lies mainly on the film's atoms beyond the defect's first neighbours at charge 0, in a trap that the film has anyway or that the defect made."]}], "vertical_levels": [{"from_charge": "+1", "to_charge": "0", "above_valence_edge_in_hse06_ev": 1.87, "below_conduction_edge_in_hse06_ev": 2.04}, {"from_charge": "−1", "to_charge": "−2", "above_valence_edge_in_hse06_ev": 1.81, "below_conduction_edge_in_hse06_ev": 2.1}, {"from_charge": "−3", "to_charge": "−2", "above_valence_edge_in_hse06_ev": 2.83, "below_conduction_edge_in_hse06_ev": 1.08}], "u_by_charge_in_hse06_ev": {"−2": 3.18}, "states_in_hse06": [{"charge": "+1", "unpaired_electrons": 3, "carriers": "some trapped elsewhere in the film", "lowest_of_the_charges_tried_at_fermi_levels": "below 0.79 eV", "formation_energy_in_r2scan_ev": 0.04, "correction_included_in_hse06_ev": -0.09, "bonds_of_the_added_Ni": "O at 1.83, O at 1.84, O at 1.84, O at 1.89 Å", "atoms_with_most_spin": [{"atom": "Ni102", "spin": 2.14}, {"atom": "O24", "spin": 0.2, "from_the_added_atom_angstrom": 1.8, "bonds": "Ni at 1.84, Te at 1.90 Å"}, {"atom": "O37", "spin": 0.19, "from_the_added_atom_angstrom": 1.8, "bonds": "Ni at 1.84, Te at 1.85 Å"}, {"atom": "O39", "spin": 0.18, "from_the_added_atom_angstrom": 1.8, "bonds": "Ni at 1.83, Te at 1.89 Å"}], "trapped_pairs": [{"what": "two holes, on a Te that five or six short bonds show to be hexavalent", "mainly_on": [{"atom": "Te77", "from_the_added_atom_angstrom": 3.4, "bonds": "O at 1.85, O at 1.85, O at 1.89, O at 1.97, O at 1.98, O at 2.02 Å"}]}], "other_minima": [{"uncorrected_energy_over_this_in_hse06_ev": 0.1, "unpaired_electrons": 3}, {"uncorrected_energy_over_this_in_hse06_ev": 0.35, "unpaired_electrons": 3, "carriers": "on or beside the defect"}, {"uncorrected_energy_over_this_in_hse06_ev": 0.36, "unpaired_electrons": 3, "carriers": "on or beside the defect"}], "unpaired_electrons_tried_in_either_method": [1, 3, 5], "starts": {"HSE06": 5, "r²SCAN": 30}, "largest_force_ev_per_angstrom": 0.016, "relaxed_positions_of_atoms_that_moved_over_0.15_angstrom": {"O1": [10.67, 6.1, 7.15], "O2": [3.18, 7.27, 10.23], "O3": [12.47, 3.37, 6.5], "O4": [8.31, 5.72, 5.54], "O5": [11.07, 3.56, 11.38], "O6": [0.08, 9.63, 6.3], "O7": [2.92, 9.34, 12.0], "O8": [7.15, 1.2, 10.08], "O11": [6.2, 2.28, 5.81], "O12": [9.77, 2.71, 2.47], "O13": [8.03, 2.6, 0.51], "O14": [7.99, 0.54, 6.96], "O15": [9.8, 3.51, 6.17], "O16": [2.36, -0.58, 7.14], "O17": [4.47, 2.97, 9.43], "O18": [11.55, 2.57, 8.83], "O19": [4.8, 7.19, 12.28], "O20": [1.42, 10.82, 2.51], "O21": [1.79, 6.59, 3.62], "O23": [5.46, 1.48, 0.61], "O24": [4.41, 11.82, 3.32], "O25": [7.49, 4.63, 2.66], "O26": [6.52, 2.13, 3.14], "O27": [4.5, 11.75, 10.43], "O28": [5.65, 8.38, 7.77], "O29": [2.6, 4.49, 11.01], "O30": [10.1, 7.3, 3.62], "O32": [9.9, 8.53, 7.94], "O33": [11.86, 0.77, 2.38], "O34": [3.62, 8.63, 3.27], "O35": [6.86, 10.15, 10.46], "O36": [2.85, 7.97, 7.62], "O37": [4.72, 10.19, 1.14], "O38": [9.78, 0.19, 1.01], "O39": [6.4, 9.62, 3.83], "O40": [3.0, 1.99, 0.9], "O42": [5.26, 11.33, 7.17], "O43": [8.82, 8.16, 10.3], "O44": [7.16, 11.26, 1.08], "O45": [7.23, 8.53, 1.06], "O46": [5.18, 4.04, 1.14], "O47": [10.15, 10.75, 6.82], "O49": [8.91, 3.11, 9.52], "O50": [11.28, 10.53, 4.42], "O51": [7.68, 6.81, 8.22], "O54": [4.06, 9.34, 5.77], "O56": [8.91, 9.76, 2.64], "O57": [1.98, 1.4, 9.8], "O59": [2.39, 2.66, 7.32], "O60": [9.73, 11.42, 9.39], "O61": [6.95, 5.97, 0.33], "O62": [8.67, 9.22, 5.25], "O63": [5.69, 4.6, 4.5], "O64": [1.78, 4.58, 1.9], "O66": [12.78, 0.8, 6.69], "Te69": [4.06, 4.77, 9.88], "Te70": [11.11, 2.0, 6.58], "Te72": [7.3, 3.0, 10.65], "Te73": [8.76, 10.49, 8.16], "Te74": [4.1, 9.57, 7.65], "Te75": [10.43, 2.11, 10.19], "Te76": [5.92, 5.56, 1.87], "Te77": [6.03, 11.53, 11.45], "Te78": [6.56, 0.44, 5.72], "Te79": [10.01, 0.79, 2.78], "Te80": [11.34, 6.87, 2.34], "Te82": [1.25, 10.53, 0.68], "Te83": [7.91, 8.5, 3.71], "Te84": [2.53, 7.18, 0.62], "Te85": [4.61, 2.0, 2.28], "Te86": [9.45, 4.05, 1.16], "Te87": [3.44, 1.42, 8.75], "Te90": [7.18, 3.45, 4.3], "Te91": [8.58, 10.08, 0.78], "Te92": [2.83, 8.03, 4.84], "Te93": [1.43, 2.96, 0.95], "Te94": [0.48, 10.92, 7.64], "Te95": [10.1, 5.27, 5.57], "Te97": [1.68, 7.3, 8.99], "Te98": [1.46, 4.76, 3.85], "Te99": [6.65, 7.08, 6.73], "Te100": [10.85, 9.3, 5.78], "Ni102": [4.83, 10.06, 2.98]}}, {"charge": "0", "unpaired_electrons": 2, "carriers": "some trapped elsewhere in the film", "lowest_of_the_charges_tried_at_fermi_levels": "above 0.79 eV and below 1.45 eV", "formation_energy_in_r2scan_ev": 0.77, "bonds_of_the_added_Ni": "O at 1.94, O at 1.94, O at 1.97, O at 2.03 Å", "atoms_with_most_spin": [{"atom": "Ni102", "spin": 1.79}], "trapped_pairs": [{"what": "two holes, on a Te that five or six short bonds show to be hexavalent", "mainly_on": [{"atom": "Te77", "from_the_added_atom_angstrom": 3.5, "bonds": "O at 1.81, O at 1.87, O at 1.90, O at 1.97, O at 1.99, O at 2.04 Å"}]}], "other_minima": [{"uncorrected_energy_over_this_in_hse06_ev": 1.55, "unpaired_electrons": 4}], "unpaired_electrons_tried_in_either_method": [0, 2, 4], "starts": {"HSE06": 3, "r²SCAN": 42}, "largest_force_ev_per_angstrom": 0.048, "relaxed_positions_of_atoms_that_moved_over_0.15_angstrom": {"O1": [10.69, 6.14, 7.14], "O2": [3.19, 7.26, 10.29], "O4": [8.35, 5.76, 5.52], "O5": [11.09, 3.56, 11.35], "O6": [0.04, 9.66, 6.28], "O7": [2.93, 9.44, 11.87], "O8": [7.14, 1.24, 10.08], "O10": [3.24, 4.18, 4.08], "O11": [6.2, 2.33, 5.72], "O12": [9.83, 2.75, 2.46], "O13": [8.06, 2.64, 0.52], "O14": [7.92, 0.55, 6.9], "O15": [9.79, 3.54, 6.18], "O16": [2.32, -0.57, 7.09], "O17": [4.48, 2.97, 9.41], "O18": [11.52, 2.56, 8.81], "O19": [4.92, 7.38, 12.23], "O20": [1.44, 10.79, 2.55], "O23": [5.49, 1.58, 0.58], "O24": [4.5, 11.99, 3.4], "O25": [7.55, 4.73, 2.65], "O26": [6.59, 2.24, 3.07], "O27": [4.52, 11.81, 10.36], "O29": [2.54, 4.4, 10.96], "O31": [10.35, 7.56, 0.92], "O34": [3.44, 8.43, 3.15], "O35": [6.83, 10.2, 10.45], "O36": [2.85, 7.99, 7.65], "O37": [4.63, 10.37, 1.16], "O38": [9.79, 0.23, 1.04], "O39": [6.32, 9.58, 3.92], "O40": [3.0, 1.94, 0.9], "O42": [5.18, 11.37, 6.89], "O43": [8.85, 8.26, 10.26], "O44": [7.16, 11.32, 1.07], "O45": [7.22, 8.59, 1.03], "O46": [5.23, 4.21, 1.06], "O49": [8.89, 3.14, 9.53], "O50": [11.24, 10.55, 4.4], "O51": [7.68, 6.92, 8.17], "O53": [12.29, 9.53, 1.13], "O54": [3.89, 9.32, 5.62], "O56": [8.85, 9.82, 2.67], "O57": [2.01, 1.34, 9.76], "O60": [9.69, 11.54, 9.32], "O61": [7.05, 6.07, 0.29], "O62": [8.66, 9.23, 5.27], "O63": [5.69, 4.67, 4.46], "O64": [1.79, 4.52, 1.89], "O66": [12.75, 0.82, 6.7], "O68": [11.07, 5.04, 2.07], "Te69": [4.03, 4.75, 9.89], "Te72": [7.27, 3.02, 10.7], "Te73": [8.72, 10.57, 8.11], "Te74": [4.05, 9.59, 7.48], "Te75": [10.39, 2.11, 10.17], "Te76": [6.01, 5.67, 1.83], "Te77": [6.01, 11.58, 11.47], "Te78": [6.56, 0.49, 5.55], "Te79": [10.03, 0.82, 2.8], "Te80": [11.43, 6.89, 2.34], "Te82": [1.29, 10.63, 0.7], "Te83": [7.82, 8.56, 3.73], "Te84": [2.64, 7.32, 0.68], "Te86": [9.51, 4.08, 1.13], "Te87": [3.48, 1.39, 8.73], "Te90": [7.21, 3.54, 4.27], "Te91": [8.57, 10.13, 0.81], "Te92": [2.69, 7.9, 4.75], "Te93": [1.44, 2.91, 0.93], "Te94": [0.44, 10.93, 7.63], "Te97": [1.69, 7.34, 9.05], "Te100": [10.79, 9.31, 5.76], "Ni102": [4.61, 10.08, 3.07]}}, {"charge": "−1", "unpaired_electrons": 3, "carriers": "on or beside the defect", "formation_energy_in_r2scan_ev": 2.02, "correction_included_in_hse06_ev": 0.14, "bonds_of_the_added_Ni": "O at 1.82, O at 1.84, O at 1.95, O at 2.12, O at 2.14 Å", "atoms_with_most_spin": [{"atom": "Ni102", "spin": 2.08}, {"atom": "O24", "spin": 0.25, "from_the_added_atom_angstrom": 1.8, "bonds": "Ni at 1.84, Te at 1.93 Å"}, {"atom": "O39", "spin": 0.24, "from_the_added_atom_angstrom": 1.8, "bonds": "Ni at 1.82, Te at 1.92 Å"}, {"atom": "O37", "spin": 0.14, "from_the_added_atom_angstrom": 1.9, "bonds": "Te at 1.90, Ni at 1.95 Å"}], "other_minima": [{"uncorrected_energy_over_this_in_hse06_ev": 0.3, "unpaired_electrons": 1}, {"uncorrected_energy_over_this_in_hse06_ev": 0.87, "unpaired_electrons": 3, "carriers": "some trapped elsewhere in the film"}], "unpaired_electrons_tried_in_either_method": [1, 3], "starts": {"HSE06": 4, "r²SCAN": 35}, "largest_force_ev_per_angstrom": 0.035, "relaxed_positions_of_atoms_that_moved_over_0.15_angstrom": {"O2": [3.42, 7.92, 10.43], "O8": [7.26, 1.02, 10.23], "O11": [6.26, 2.22, 5.85], "O13": [7.89, 2.65, 0.69], "O14": [7.93, 0.5, 7.26], "O16": [2.4, -0.58, 6.94], "O19": [4.51, 6.57, 12.37], "O20": [1.15, 10.95, 2.48], "O21": [1.78, 6.53, 3.55], "O23": [5.45, 1.61, 0.5], "O24": [4.48, 11.5, 2.74], "O26": [6.5, 2.04, 3.16], "O27": [4.79, 11.65, 9.45], "O28": [5.73, 8.31, 7.7], "O29": [2.3, 4.2, 10.85], "O31": [10.35, 7.53, 0.94], "O33": [11.62, 0.85, 2.48], "O34": [3.58, 8.55, 3.18], "O36": [2.93, 7.98, 7.74], "O37": [4.66, 8.86, 0.9], "O38": [9.36, 0.33, 1.18], "O39": [6.37, 9.13, 3.72], "O40": [2.9, 1.97, 0.89], "O41": [5.67, 5.51, 7.0], "O42": [5.3, 11.2, 6.72], "O44": [6.7, 10.81, 1.44], "O46": [5.09, 3.92, 1.32], "O47": [10.03, 10.74, 6.79], "O50": [11.25, 10.52, 4.47], "O51": [7.79, 6.78, 8.11], "O52": [1.13, 2.25, 2.92], "O53": [12.1, 9.74, 0.93], "O54": [4.09, 9.16, 5.66], "O56": [8.92, 9.64, 2.67], "O57": [2.1, 0.86, 9.35], "O58": [4.14, 6.55, 5.12], "O60": [9.88, 11.33, 9.42], "O62": [8.65, 9.03, 5.29], "O63": [5.7, 4.54, 4.44], "O64": [1.67, 4.54, 1.84], "O65": [11.53, 7.06, 9.77], "O67": [0.75, 7.62, 11.17], "Te71": [0.27, 0.59, 3.59], "Te72": [7.21, 2.85, 10.78], "Te73": [8.81, 10.43, 8.27], "Te74": [4.19, 9.49, 7.51], "Te77": [5.76, 11.36, 11.07], "Te78": [6.81, 0.45, 5.72], "Te79": [9.79, 0.9, 2.91], "Te80": [11.41, 6.84, 2.34], "Te82": [0.95, 11.02, 0.6], "Te83": [8.07, 8.25, 3.71], "Te84": [2.97, 7.99, 0.85], "Te85": [4.63, 1.87, 2.19], "Te87": [3.49, 1.32, 8.28], "Te90": [7.23, 3.43, 4.22], "Te92": [2.82, 7.94, 4.75], "Te94": [0.57, 11.01, 7.72], "Te97": [1.92, 7.47, 9.32], "Te99": [6.72, 7.02, 6.64], "Te100": [10.88, 9.3, 5.87], "Ni102": [5.18, 9.81, 2.52]}}, {"charge": "−2", "unpaired_electrons": 2, "carriers": "on or beside the defect", "lowest_of_the_charges_tried_at_fermi_levels": "above 1.45 eV and below 3.83 eV", "formation_energy_in_r2scan_ev": 2.76, "correction_included_in_hse06_ev": 0.33, "bonds_of_the_added_Ni": "O at 1.90, O at 1.93, O at 2.02, O at 2.04 Å", "atoms_with_most_spin": [{"atom": "Ni102", "spin": 1.8}], "other_minima": [{"uncorrected_energy_over_this_in_hse06_ev": 0.06, "unpaired_electrons": 2}], "unpaired_electrons_tried_in_either_method": [0, 2], "starts": {"HSE06": 3, "r²SCAN": 25}, "largest_force_ev_per_angstrom": 0.028, "relaxed_positions_of_atoms_that_moved_over_0.15_angstrom": {"O6": [0.19, 9.77, 6.31], "O8": [7.06, 1.16, 10.17], "O10": [3.25, 4.16, 4.05], "O11": [6.13, 2.42, 5.88], "O18": [11.43, 2.81, 8.91], "O21": [1.78, 6.48, 3.58], "O24": [4.47, 11.57, 2.84], "O25": [7.73, 4.52, 2.74], "O26": [6.49, 2.0, 3.19], "O27": [4.65, 11.61, 9.65], "O28": [5.74, 8.35, 7.59], "O29": [2.23, 4.22, 10.9], "O30": [10.57, 7.37, 3.69], "O34": [3.57, 8.49, 3.23], "O35": [6.96, 10.1, 10.28], "O37": [4.73, 8.57, 0.45], "O39": [6.49, 8.99, 3.99], "O40": [2.88, 1.99, 0.92], "O41": [5.74, 5.5, 6.96], "O42": [5.62, 11.19, 6.62], "O44": [7.01, 11.08, 1.1], "O46": [5.25, 3.91, 1.3], "O49": [8.74, 3.16, 9.73], "O51": [7.77, 6.82, 8.1], "O52": [1.18, 2.27, 3.01], "O54": [4.06, 9.32, 5.56], "O55": [3.07, 5.21, 8.54], "O56": [8.89, 9.74, 2.61], "O58": [4.16, 6.54, 5.15], "O59": [2.16, 2.8, 7.38], "O63": [5.74, 4.54, 4.4], "Te72": [7.06, 2.93, 10.93], "Te74": [4.31, 9.59, 7.42], "Te75": [10.32, 2.23, 10.27], "Te76": [5.5, 5.67, 1.72], "Te77": [5.84, 11.34, 11.28], "Te78": [6.37, 1.14, 7.22], "Te79": [9.88, 0.81, 2.82], "Te83": [8.14, 8.28, 3.64], "Te85": [4.6, 1.86, 2.32], "Te88": [4.33, 4.71, 5.74], "Te90": [7.24, 3.34, 4.25], "Te91": [8.51, 10.09, 0.76], "Te92": [2.75, 7.81, 4.74], "Te99": [6.79, 7.02, 6.57], "Ni102": [4.84, 9.96, 3.79]}}, {"charge": "−3", "unpaired_electrons": 1, "carriers": "on or beside the defect", "lowest_of_the_charges_tried_at_fermi_levels": "above 3.83 eV", "formation_energy_in_r2scan_ev": 5.27, "correction_included_in_hse06_ev": 0.75, "bonds_of_the_added_Ni": "O at 1.93, O at 1.97, O at 2.11 Å", "atoms_with_most_spin": [{"atom": "Ni102", "spin": 0.98}], "other_minima": [{"uncorrected_energy_over_this_in_hse06_ev": -0.45, "unpaired_electrons": 1, "carriers": "some trapped elsewhere in the film"}, {"uncorrected_energy_over_this_in_hse06_ev": -0.45, "unpaired_electrons": 3, "carriers": "some trapped elsewhere in the film"}, {"uncorrected_energy_over_this_in_hse06_ev": -0.29, "unpaired_electrons": 1, "carriers": "some trapped elsewhere in the film"}, {"uncorrected_energy_over_this_in_hse06_ev": -0.29, "unpaired_electrons": 3, "carriers": "some trapped elsewhere in the film"}], "unpaired_electrons_tried_in_either_method": [1, 3], "starts": {"HSE06": 5, "r²SCAN": 25}, "largest_force_ev_per_angstrom": 0.039, "relaxed_positions_of_atoms_that_moved_over_0.15_angstrom": {"O8": [7.1, 1.17, 10.19], "O11": [6.15, 2.38, 5.88], "O21": [1.72, 6.53, 3.62], "O23": [5.41, 1.61, 0.58], "O24": [4.35, 11.62, 2.77], "O25": [7.76, 4.51, 2.75], "O26": [6.5, 1.99, 3.18], "O27": [4.65, 11.65, 9.7], "O28": [5.71, 8.3, 7.66], "O30": [10.78, 7.35, 3.74], "O31": [10.48, 7.43, 0.97], "O34": [3.67, 8.45, 3.12], "O38": [9.67, 0.3, 1.04], "O39": [6.56, 8.69, 3.85], "O40": [2.88, 2.07, 0.89], "O41": [5.77, 5.51, 6.93], "O42": [5.69, 11.16, 6.75], "O44": [7.01, 11.09, 1.16], "O46": [5.3, 3.94, 1.26], "O49": [8.76, 3.19, 9.72], "O51": [7.78, 6.81, 8.1], "O52": [1.2, 2.22, 2.98], "O53": [12.28, 9.53, 1.09], "O54": [4.11, 9.31, 5.6], "O56": [8.93, 9.73, 2.58], "O58": [4.17, 6.58, 5.16], "O59": [2.14, 2.78, 7.4], "O61": [6.66, 6.0, 0.24], "O63": [5.74, 4.53, 4.39], "Te72": [7.06, 2.95, 10.93], "Te74": [4.28, 9.56, 7.45], "Te75": [10.32, 2.25, 10.27], "Te77": [5.85, 11.37, 11.32], "Te78": [6.4, 1.15, 7.27], "Te79": [9.89, 0.81, 2.82], "Te80": [11.65, 6.68, 2.27], "Te85": [4.56, 1.87, 2.3], "Te87": [3.37, 1.28, 8.54], "Te90": [7.24, 3.31, 4.26], "Te91": [8.51, 10.11, 0.74], "Te92": [2.87, 7.97, 4.69], "Te93": [1.24, 2.91, 1.04], "Te98": [1.44, 4.7, 3.9], "Te99": [6.78, 7.06, 6.58], "Ni102": [5.18, 9.93, 3.2]}}]}